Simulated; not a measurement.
{"formula": "LaCo2Sb2", "space_group": "I4/mmm", "property": "plasma frequency and Fermi velocity", "method": {"name": "r²SCAN", "program": "The DFT code and BoltzTraP2 26.3.1", "known_error": "In our tests on 28 metals, its plasma frequencies missed the measured ones by 13% in the median and were mostly too high, most of all in the magnets Fe and FeSn, at 1.7 and 2.6 times the measured."}, "notes": ["BoltzTraP2 interpolated the bands from 2420 irreducible k-points. The sums over the Fermi surface are at 300 K, without spin–orbit coupling. The plasma frequency is Drude's, unscreened. All electrons are taken to have one mean free path λ, which isn't calculated. Correlations that make electrons heavier are left out.", "These are the figures of the magnetic order that is given, and can change much with that order.", "The remaining notes are on the crystal's structure and ground state.", "r²SCAN puts the magnetic metals Cr, Fe and Co too low in energy beside many of their compounds, so one that has been made can seem unstable, most of all where that element is among its competing phases.", "r²SCAN can give a metal moments that are too large, or that the real one lacks, and can choose the wrong order."], "caution": "The crystal's structure or ground state is in some doubt; see the notes after the results.", "structure": {"cell": {"a": 4.382, "c": 10.703}, "sites": [["La", "2a", 0, 0, 0], ["Co", "4d", 0, 0.5, 0.25], ["Sb", "4e", 0, 0, 0.3612]], "relaxed_in": "r²SCAN", "starting_structure": "a guess, made by putting other elements into a known structure and scaling its cell"}, "values": {"plasma_frequency_eV": 2.93, "rms_fermi_velocity_1e5_m_per_s": 4.08, "resistivity_times_mean_free_path_1e-16_ohm_m2": 24.1, "lowest_plasma_frequency_eV": 2.81, "highest_plasma_frequency_eV": 2.99, "resistivity_times_mean_free_path_along_best_axis_1e-16_ohm_m2": 23.4, "resistivity_times_mean_free_path_along_worst_axis_1e-16_ohm_m2": 25.7}, "ground_state": {"method": "r²SCAN", "program": "dft", "energy_above_hull_meV_per_atom": 160, "magnetic_order": "antiferromagnetic"}, "notes_on_the_results": {"notes": ["The plasma frequency is 2.99 eV in the ab plane and 2.81 along c, with a root mean square of 2.93. On their own k-mesh, these sums have 0.41 states per eV and atom at the Fermi level.", "The resistivity times λ is 23.4 × 10⁻¹⁶ Ω m² in the ab plane and 25.7 along c, with a harmonic mean of 24.1.", "The remaining notes are on the crystal's structure and ground state.", "Another structure of this formula, one from OQMD in space group P4/nmm, lies 8 meV per atom below the crystal."]}, "run_times": {"this_property": ["r²SCAN single point with band energies, 19 runs (20 atoms, 256 k-points, spin-polarised): from 57 s (bands at 345 k-points) to 6.3 min (bands at 297 k-points) on 16 vCPUs, summing to 56 min.", "BoltzTraP2, band interpolation and Boltzmann transport, 6 runs (20 atoms, 18 bands): from 3 s (40 irreducible k-points) to 48 s (2,420 irreducible k-points) on 4 vCPUs (Intel Xeon), summing to 74 s.", "Together these used 15 vCPU-hours."]}}